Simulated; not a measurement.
{"formula": "GeNTe", "space_group": "C2/m", "property": "refractive index and optical absorption", "method": {"name": "r²SCAN+rVV10 by independent particles, moved to HSE06's gap, without excitons, local fields, phonons or spin–orbit coupling", "program": "dft", "known_error": "In our tests on 54 crystals with direct gaps over 1.2 eV, it missed the refractive index measured below the gap by 3% on average, while Abbe numbers were about a quarter too high, and absorption near the edge was often only half the measured."}, "notes": ["Local fields would lower the index and the absorption most for light polarised perpendicular to its layers. In our tests on four layered semiconductors, that index less the one within the layers was 0.2 to 0.6 too high, so a large birefringence may be half the real one, and a small one many times too small or of the wrong sign. If p, d or f levels of Te form a band edge, spin–orbit coupling mixes them, which can shrink the spread between polarisations.", "Coordinates of k are in the reciprocal axes of the conventional cell."], "caution": "Some of these results are doubtful; see the notes after them.", "values": {"refractive_index_at_long_wavelengths": 5.17, "electronic_permittivity": 29.7, "refractive_index_at_589_nm": 2.45, "refractive_index_at_589_nm_by_polarisation": {"along b": 1.96, "along a": 2.0, "perpendicular to the ab plane": 3.38}, "birefringence_at_long_wavelengths": 3.676, "birefringence_at_589_nm": 1.423, "abbe_number": null, "onset_of_direct_absorption_at_1_per_μm_eV": 0.83, "onset_above_band_gap_eV": 0.07, "onset_of_direct_absorption_at_10_per_μm_eV": 0.89, "direct_absorption_at_589_nm_per_μm": 92, "efficiency_of_an_ideal_solar_cell_0.5_μm_thick_by_direct_absorption_percent": 23.1}, "structure": {"cell": {"a": 5.959, "b": 5.957, "c": 9.375, "beta": 102.46}, "sites": [["Ge", "4i", 0.2071, 0, 0.3731], ["N", "4i", 0.0927, 0, 0.0229], ["Te", "4i", 0.3069, 0, 0.6674]], "relaxed_in": "r²SCAN+rVV10", "starting_structure": "a calculated one from the Alexandria database"}, "ground_state": {"method": "r²SCAN+rVV10", "program": "dft", "energy_above_hull_meV_per_atom": 170, "magnetic_order": "none"}, "notes_on_the_results": {"notes": ["Every transition is moved up by 0.32 eV, which makes the least direct gap 0.83 eV, as in HSE06. The band gap in HSE06 is 0.76 eV, and without phonons nothing is absorbed between the two.", "The transition across r²SCAN+rVV10's least direct gap, at a point near k = (0.4, 0.4, 0.14), is allowed: its Kane energy 2|p|²/m is 8.78 eV, as a mean over polarisations.", "Some polarisation reaches 1 per μm at 0.83 eV, and at 1.68 eV all of them do, a spread of 0.85 eV. The first polarisation lies along b and the last perpendicular to the ab plane, 90° apart.", "Up to 8 eV, the mean ε₂, smoothed by 0.1 eV, has peaks of 93 at 1.6 eV and 7.5 at 6.2 eV.", "Light of 589 nm lies above the direct gap, so the index there is the real part of a complex one, which we haven't tested and which can change fast with the wavelength. The mean index doesn't rise from 656 nm to 486, where it is 3.21 and 2.04, so it has no Abbe number.", "The mean indices, the absorption, its onsets and the efficiency are from n and k averaged over the three principal polarisations, whose permittivities are the eigenvalues of the complex tensor. The electronic permittivity is the mean of those eigenvalues in the static limit, and so needn't be the mean index squared. At 589 nm the three polarisations have indices of 1.96, 2.00 and 3.38, and coefficients 4πk/λ of 135, 135 and 5.7 per μm. The onsets that are given for single polarisations are for linear ones, which needn't be these. Where the polarisations differ much, a real film or powder can be far from their mean, depending on its grains' size and orientation. For the first and second polarisations, ε₁ is negative, and a flat face would reflect 84% of the light, so the coefficient says how fast light dies away inside the crystal, and not how much of a beam is absorbed. Strong transitions at lower photon energies push at least one polarisation's ε₁ near or below zero there. Local fields and those transitions' lifetimes would move and weaken that resonance, so the values at this wavelength are only rough.", "Sunlight (AM1.5G) offers 57.2 mA/cm² above the band gap of 0.76 eV, of which a film 500 nm thick on a mirror, with no reflection at its front, absorbs 52.7 by direct transitions. With only the radiative loss of a perfect absorber with that gap, a film's efficiency would be 23.1%.", "Spin–orbit coupling, which is left out, narrows the least direct gap by 0.06 eV, and may move the onsets by as much.", "The onsets share the error of HSE06's gap. In our tests on 27 semiconductors to which it gave under 1 eV, HSE06 missed the measured gap by 0.2 eV on average.", "The remaining notes are on the crystal's structure and ground state.", "In r²SCAN+rVV10, a gap as narrow as this crystal's is often half the real one, or less."]}, "run_times": {"this_property": ["HSE06 single point with band energies (6 atoms, 128 k-points, bands at 6 k-points): 18 s on 16 vCPUs (AMD EPYC).", "r²SCAN+rVV10 single point with independent-particle optics (6 atoms, 192 k-points, 96-point k-mesh for the optics, 65 bands, k·p interpolation between the k-points): 63 s on 4 vCPUs (AMD EPYC).", "r²SCAN+rVV10 single point with independent-particle optics (6 atoms, 192 k-points, 1 k-point for the optics, 10 empty bands): 25 s on 4 vCPUs (AMD EPYC).", "Together these used 11 vCPU-minutes."]}}